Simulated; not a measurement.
{"formula": "Ba2HoNbO6", "space_group": "Fm-3m", "property": "dielectric response", "method": {"name": "r²SCAN perturbation theory, at 0 K", "program": "our DFT code", "known_error": "In our tests against measurements, in r²SCAN, electronic permittivities under 5, in transition metals' compounds, were typically 10% off (4 crystals); in oxides with 4f in the core, three electronic ones were within 7%."}, "notes": ["The indices and the reflectance, at normal incidence, hold well below the gap and above the vibrations, and the polarisability is by Clausius and Mossotti's relation.", "Tensors have x along a and y in the plane of a and b, and a Born tensor is that of the atom at its site's listed position, with a row for each direction of the field.", "The listed frequencies are harmonic, at Γ and transverse, with each degenerate set given once, and a negative one is imaginary. Stability away from Γ wasn't calculated.", "The remaining notes are on the crystal's structure and ground state.", "Ho is calculated as trivalent, with its 4f electrons held in the core, so their moment and levels are left out. Its PAW file is pslibrary's, regenerated with an added f projector that was set by agreement with VASP.", "The gap in r²SCAN is usually too narrow, but the 4f levels that are left out, above all Pr's and Tb's, can really lie inside a wide gap, and make the real one narrower still."], "caution": "Some of these results are doubtful; see the notes after them.", "values": {"static_permittivity": null, "electronic_permittivity": 4.45, "ionic_permittivity": null, "refractive_index": 2.11, "principal_refractive_indices": [2.109, 2.109, 2.109], "birefringence": 0.0, "reflectance_below_the_gap": 0.127, "electronic_polarisability_Å3_per_formula_unit": 19.2, "static_permittivity_tensor": null, "electronic_permittivity_tensor": [[4.45, 0, 0], [0, 4.45, 0], [0, 0, 4.45]], "born_charges_e": [{"site": "Ba", "mean": 2.72}, {"site": "Ho", "mean": 4.85}, {"site": "Nb", "mean": 6.79}, {"site": "O", "mean": -2.85, "tensor": [[-4.66, 0, 0], [0, -1.94, 0], [0, 0, -1.94]]}], "infrared_active_frequencies_cm-1": [92, 167, 292, 519], "permittivity_that_each_adds": null, "other_optical_frequencies_cm-1": [-69, 95, 181, 375, 556, 812], "highest_polar_longitudinal_frequency_cm-1": 702}, "structure": {"cell": {"a": 8.439}, "sites": [["Ba", "8c", 0.25, 0.25, 0.25], ["Ho", "4a", 0, 0, 0], ["Nb", "4b", 0.5, 0.5, 0.5], ["O", "24e", 0.2635, 0, 0]], "relaxed_in": "r²SCAN", "starting_structure": "a calculated one from the Materials Project"}, "ground_state": {"method": "r²SCAN", "program": "our DFT code", "energy_above_hull_meV_per_atom": 0, "magnetic_order_without_4f_moments": "none"}, "notes_on_the_results": {"notes": ["The static permittivity is too unsure to count as a result. A vibration at Γ is imaginary, at 69i cm⁻¹, so in r²SCAN the crystal would distort, unless zero-point motion or heat holds it. The ions' response holds only at a minimum. Moving the atoms along the vibration at 69i cm⁻¹ would lower the space group to I4/m, R-3 or C2/m, or further, depending on how its components are combined. As calculated, the static permittivity would be 52.7.", "The lowest optical vibration's kinetic energy is 100% O, and the highest one's 100% O.", "The structure's symmetry forbids piezoelectricity."]}, "run_times": {"this_property": ["Our DFT code, r²SCAN DFPT Γ-point phonons, permittivity and Born charges with their ground state (10 atoms, 4×4×4 k-mesh, 4×4×4 k-mesh for the field's response in a reduced basis, 8×8×8 k-mesh for the sum of the electric susceptibility): 3.6 min on 4 vCPUs (Intel Xeon)."]}}